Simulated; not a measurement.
{"formula": "CuCl", "space_group": "F-43m", "property": "the elastic constants, and the bulk, shear and Young's moduli", "method": {"name": "small strains, starting from the crystal as relaxed in BEEF-vdW", "program": "VASP 6.6.1", "run_in": "BEEF-vdW", "as_run": ["VASP strained the relaxed crystal, in BEEF-vdW."], "in_general": "The cell is strained slightly along each independent direction, its atoms are relaxed, and the elastic constants are read from the stresses, in the ground state's own method and magnetic order. The moduli are Hill's means for a dense polycrystal at 0 K. They say how a perfect crystal gives at first, and nothing of when it yields or breaks. Our DFT code, VASP or ABINIT gives the forces and stresses, and our own scripts fit the constants to them. Outside our DFT code they also relax the atoms, and they correct VASP's stress for its cutoff."}, "notes": ["VASP strained the relaxed crystal, in BEEF-vdW."], "values": {"bulk_modulus_in_GPa": 40, "shear_modulus_in_GPa": 7, "Young's_modulus_in_GPa": 21}, "structure": {"cell": {"a": 5.51}, "sites": [["Cu", "4a", 0, 0, 0], ["Cl", "4c", 0.25, 0.25, 0.25]], "relaxed_in": "BEEF-vdW", "starting_structure": "a measured one from the Crystallography Open Database"}, "notes_on_the_results": {"notes": ["Elastic constants in GPa (atoms relaxed under strains of about 1%): C₁₁ = 47.1, C₁₂ = 36.7, C₄₄ = 9.2.", "A polycrystal, by Hill's mean: bulk modulus 40.2 GPa, shear modulus 7.3 GPa, Young's modulus 20.7 GPa, Poisson's ratio 0.41."]}, "run_times": {"this_calculation": ["The learned potential PET-OMat, finite-difference Hessian to precondition DFT's relaxation, 3 runs (2 atoms): 1 to 10 s each on 4 vCPUs (AMD EPYC), summing to 21 s.", "VASP, BEEF-vdW relaxation in a fixed cell for the elastic constants, 3 runs (2 atoms, 11×11×11 k-mesh): from 15 s (1 step) to 84 s (2 steps) on 16 vCPUs (AMD EPYC), summing to 2.4 min.", "Together these used 39 vCPU-minutes."]}}